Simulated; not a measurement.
{"formula": "Ba2W3O10", "space_group": "C2/m", "property": "refractive index and optical absorption", "method": {"name": "r²SCAN+U by independent particles, moved to HSE06's gap, without excitons, local fields, phonons or spin–orbit coupling", "program": "dft", "known_error": "We have no test on magnets, and in our tests on 54 other crystals with direct gaps over 1.2 eV, it missed the refractive index measured below the gap by 3% on average."}, "notes": ["Those differ slightly, which adds to the error of any difference between the runs, and can by itself fail a check.", "In a magnet one shift for all transitions is crude, and those within an ion's own shell, which colour many such crystals, are missing. Its magnetic order, with its orbitals, has less symmetry than the given structure, and so adds to any difference between polarisations. Domains, or warmth, would average that part out. If p, d or f levels of W form a band edge, spin–orbit coupling mixes them, which can brighten a weak or forbidden transition, though not one that parity forbids, and can shrink the spread between polarisations.", "Spin–orbit coupling, which is left out, may change the gap and this spectrum.", "The onsets share the error of HSE06's gap. In our one test on a magnet of a 4d or 5d metal HSE06's gap was about 2 eV wider than the measured one, and in 44 magnetic insulators of 3d metals it missed by 0.7 eV on average.", "Coordinates of k are in the reciprocal axes of the conventional cell.", "The remaining notes are on the crystal's structure and ground state.", "The gap in r²SCAN+U may be too narrow, but a U on Mo or W can also open a gap in a crystal that is really a metal.", "The magnetic orders were compared without spin–orbit coupling, which is strong on W, and can change which is lowest.", "r²SCAN+U can choose the wrong magnetic order, or give one to a crystal that really has none.", "A U can give moments to a compound with one d electron that really has none, as it does the metal SrVO₃, and VO₂, whose ions really pair."], "caution": "Some of these results are doubtful; see the notes after them.", "structure": {"cell": {"a": 18.548, "b": 6.134, "c": 7.816, "beta": 113.06}, "sites": [["Ba", "4i", 0.1084, 0, 0.7188], ["Ba", "4i", 0.2092, 0, 0.3151], ["W", "4g", 0, 0.247, 0], ["W", "4i", 0.3153, 0, 0.9794], ["W", "4i", 0.4187, 0, 0.5289], ["O", "4e", 0.25, 0.25, 0], ["O", "4h", 0, 0.2979, 0.5], ["O", "4i", 0.0227, 0, 0.1751], ["O", "4i", 0.2703, 0, 0.7314], ["O", "4i", 0.3684, 0, 0.2528], ["O", "4i", 0.473, 0, 0.7996], ["O", "8j", 0.1039, 0.2701, 0.0191], ["O", "8j", 0.143, 0.2722, 0.4763]], "relaxed_in": "r²SCAN+U (U = 3 eV on W)", "starting_structure": "a calculated one from the Alexandria database"}, "values": {"refractive_index_at_long_wavelengths": 2.42, "electronic_permittivity": 5.84, "refractive_index_at_589_nm": 2.41, "refractive_index_at_589_nm_by_polarisation": {"at 21° from a": 2.26, "at 27° from c": 2.45, "at 23° from b": 2.51}, "birefringence_at_long_wavelengths": 0.219, "birefringence_at_589_nm": 0.253, "abbe_number": null, "onset_of_direct_absorption_at_1_per_μm_eV": 1.1, "onset_above_band_gap_eV": 0.16, "onset_of_direct_absorption_at_10_per_μm_eV": 3.04, "direct_absorption_at_589_nm_per_μm": 4.2, "efficiency_of_an_ideal_solar_cell_0.5_μm_thick_by_direct_absorption_percent": 26.1}, "ground_state": {"method": "r²SCAN+U", "program": "dft", "energy_above_hull_meV_per_atom": 41, "magnetic_order": "antiferromagnetic"}, "notes_on_the_results": {"notes": ["Every transition is moved down by 0.28 eV, which makes the least direct gap 0.95 eV, as in HSE06. That is also its band gap, to within 0.02 eV.", "The transition across r²SCAN+U's least direct gap, at a point near k = (0.01, 0.46, 0.01), is weak: its Kane energy 2|p|²/m is 0.02 eV, as a mean over polarisations. The first transition at that point whose mean Kane energy is 1 eV or more lies 2.85 eV higher.", "Some polarisation reaches 1 per μm at 1.04 eV, and at 1.87 eV all of them do, a spread of 0.83 eV. The first polarisation lies at 25° from a and the last perpendicular to the ab plane, 66° apart.", "Up to 8 eV, the mean ε₂, smoothed, has peaks of 1.6 at 1.5 eV and 6.0 at 5.0 eV.", "Light of 589 nm lies above the direct gap, so the index there is the real part of a complex one, which we haven't tested and which can change fast with the wavelength. The mean index rises by 0.0744 from 656 to 486 nm, for an Abbe number of 18.9, which doesn't count, since the crystal absorbs at or near those wavelengths.", "Sunlight (AM1.5G) offers 51.5 mA/cm² above the band gap of 0.94 eV, of which a film 500 nm thick on a mirror, with no reflection at its front, absorbs 43.8. With only the radiative loss of a perfect absorber with that gap, a film's efficiency would be 26.1%.", "HSE06 can hold up moments and open a false gap in a compound of a 4d or 5d metal that is really a metal, as many ruthenates and molybdates are.", "The remaining notes are on the crystal's structure and ground state.", "A U works against bonds between atoms of Mo or W, and favours moments in their place: in our tests with r²SCAN, it removed the pairs of MoO₂'s measured structure, and took the real La₂Mo₂O₇ from 9 to 67 meV per atom above the hull. Here such atoms have moments and lie near enough to bond, so those moments, the structure and any gap may be false, and the crystal may seem more stable than it is."]}, "run_times": {"this_property": ["HSE06 single point with band energies (30 atoms, 36 k-points, bands at 9 k-points, spin-polarised): 3.0 min on 32 vCPUs (AMD EPYC).", "PBEsol+U single point, 2 runs (30 atoms, 8 k-points, spin-polarised): 21 to 23 s each on 4 vCPUs (AMD EPYC).", "PBEsol+U search for the lowest filling of the orbitals (30 atoms, 8 k-points, spin-polarised, light settings): 1.9 min on 4 vCPUs (AMD EPYC).", "HSE06 single point with band energies (30 atoms, 36 k-points, bands at 9 k-points, spin-polarised): 13 min on 32 vCPUs (AMD EPYC).", "r²SCAN+U single point with independent-particle optics, 2 runs (30 atoms, 96 k-points, spin-polarised): 2.7 min (1 k-point for the optics, 89 empty bands) and 64 min (139 empty bands) on 16 vCPUs (AMD EPYC).", "Together these used 26 vCPU-hours."]}}